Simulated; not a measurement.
{"formula": "CsGaMo2O8", "space_group": "P-3m1", "property": "relaxed structure and formation energy", "method": {"name": "r²SCAN", "program": "dft", "known_error": "On oxides and halides in our tests, it missed measured formation enthalpies by 0.07 eV per atom and volumes by 1% on average. Its competing phases and elements may have used any of our builds. Put on one zero, their energies agreed within 0.13 meV per atom in nine of ten, but about one magnetic run in fifty ended in another state."}, "notes": ["The hull is built from a list of measured and predicted phases of these elements, in the same method. Most of those were relaxed by a learned potential and then loosely by DFT, which in a few left the potential's cell as it was.", "In our tests the cohesive energies of 22 transition metals missed by 0.4 eV per atom on average, and a compound carries its elements' errors in proportion.", "A label such as O1 counts that element's sites, in the structure's order.", "The formation energy is relative to bcc Cs, α-Ga, bcc Mo and O₂ molecules.", "In a wide-gap oxide of Ti, V, Nb, Ta, Mo or W, the gap in r²SCAN is typically 0 to 15% below the measured edge of absorption, by our tests."], "structure": {"cell": {"a": 5.665, "c": 8.052}, "sites": [["Cs", "1a", 0, 0, 0], ["Ga", "1b", 0, 0, 0.5], ["Mo", "2d", "1/3", "2/3", 0.29], ["O", "2d", "1/3", "2/3", 0.0761], ["O", "6i", 0.1608, 0.8392, 0.3569]], "relaxed_in": "r²SCAN", "before_relaxation": {"source": "a calculated one from the Open Quantum Materials Database", "space_group": "P-3m1", "cell": {"a": 5.663, "c": 7.778}, "sites": [["Cs", "1a", 0, 0, 0], ["Ga", "1b", 0, 0, 0.5], ["Mo", "2d", "1/3", "2/3", 0.2778], ["O", "2d", "1/3", "2/3", 0.0531], ["O", "6i", 0.1599, 0.8401, 0.3496]]}}, "values": {"formation_energy_eV_per_atom": -2.18, "energy_above_hull_meV_per_atom": 0, "cohesive_energy_eV_per_atom": 5.31, "band_gap_eV": 4.49, "gap_is_direct": false, "least_direct_gap_eV": 4.55, "density_g_per_cm3": 3.88, "volume_Å3_per_atom": 18.65, "magnetic_order": "none", "dimensions_of_bonding": 3, "is_polar": false, "nearest_neighbours_Å": {"Mo–O": 1.72, "Ga–O": 1.95, "Cs–O": 3.28}, "neighbours": {"Cs": "12 O (6 at 3.28 and 6 at 3.33 Å)", "Ga": "6 O at 1.95 Å [GaO₆ octahedron]", "Mo": "4 O (1 at 1.72 and 3 at 1.78 Å) [MoO₄ tetrahedron]", "O1": "1 Mo at 1.72 Å and 3 Cs at 3.33 Å", "O2": "1 Mo at 1.78 Å, 1 Ga at 1.95 Å (Mo–O–Ga 161°) and 1 Cs at 3.28 Å"}, "shortest_distances_of_other_pairs_Å": {"Ga–Mo": 3.68}, "lowest_mixture_of_other_formulas": [{"formula": "Cs2Mo5O16", "space_group": "C2/c", "share_of_atoms": 0.479, "formation_energy_eV_per_atom": -2.172, "structure_is_from": "the Materials Project"}, {"formula": "Cs2Mo3O10", "space_group": "C2/c", "share_of_atoms": 0.312, "formation_energy_eV_per_atom": -2.223, "structure_is_from": "the Materials Project"}, {"formula": "Ga2O3", "space_group": "C2/m", "share_of_atoms": 0.208, "formation_energy_eV_per_atom": -2.087, "structure_is_from": "the Materials Project"}], "energy_above_that_mixture_meV_per_atom": -9}, "notes_on_the_results": {"notes": ["DFT reaches this structure both by itself and after a learned potential has taken the relaxation's first steps. No distortion of lower symmetry was looked for, except any that an order of spins or orbitals brings, so the crystal may be unstable against one.", "Through its 6 O, Ga shares corners with 6 Mo. Through its 4 O, Mo shares corners with 3 Ga. That count leaves out Cs.", "Another structure of this formula, one from our own calculations in space group P-3, lies 4 meV per atom below the crystal, which counts as a tie, and its volume is about 4% smaller.", "No moments survive from a start with parallel spins.", "The band gap is indirect, from Γ to M. The least direct gap lies at M."]}, "run_times": {"relaxation_and_ground_state": ["The learned potential PET-MAD, first guess at the structure, which DFT may not use (12 atoms): 18 s on 4 vCPUs (Intel Xeon).", "r²SCAN single point, 3 runs (12 atoms): from 12 s (48 k-points, spin-polarised) to 16 s (240 k-points) on 4 vCPUs (Intel Xeon), summing to 40 s.", "r²SCAN relaxation, 2 runs (12 atoms, 5 steps): 17 s (36 k-points) and 19 s (48 k-points) on 4 vCPUs (Intel Xeon).", "r²SCAN single point with band energies, 2 runs (12 atoms, 48 k-points): 9 s (bands at 21 k-points) and 17 s (bands at 38 k-points) on 4 vCPUs (Intel Xeon).", "Together these used 8.0 vCPU-minutes."]}}